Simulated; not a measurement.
{"formula": "KSeH", "space_group": "R3m", "property": "relaxed structure and formation energy", "method": {"name": "r²SCAN+rVV10", "program": "dft"}, "notes": ["A learned potential took the relaxation's first steps, and DFT finished it. No distortion of lower symmetry was looked for, except any that an order of spins or orbitals brings, so the crystal may be unstable against one.", "The hull is built from a list of measured and predicted phases of these elements, in the same method. Most of those were relaxed by a learned potential and then loosely by DFT, which in a few left the potential's cell as it was.", "The formation energy leaves out zero-point energy, which matters with so much hydrogen.", "The formation energy is relative to bcc K, H₂ molecules and trigonal Se.", "The gap in r²SCAN+rVV10 is typically 20 to 30% too narrow, by our tests."], "structure": {"cell": {"a": 5.098, "c": 9.946}, "sites": [["K", "3a", 0, 0, 0], ["H", "3a", 0, 0, 0.3542], ["Se", "3a", 0, 0, 0.5022]], "relaxed_in": "r²SCAN+rVV10", "before_relaxation": {"source": "a calculated one, made by putting other elements into a structure from the Materials Project or the Crystallography Open Database and relaxing it with the learned potential PET-OMat", "space_group": "R3m", "cell": {"a": 5.221, "c": 10.301}, "sites": [["K", "3a", 0, 0, 0], ["H", "3a", 0, 0, 0.3606], ["Se", "3a", 0, 0, 0.505]]}}, "values": {"formation_energy_eV_per_atom": -0.824, "energy_above_hull_meV_per_atom": 0, "cohesive_energy_eV_per_atom": 2.81, "band_gap_eV": 3.24, "gap_is_direct": true, "least_direct_gap_eV": 3.24, "density_g_per_cm3": 2.65, "volume_Å3_per_atom": 24.87, "magnetic_order": "none", "dimensions_of_bonding": 3, "is_polar": true, "nearest_neighbours_Å": {"H–Se": 1.47, "K–Se": 3.37}, "neighbours": {"K": "6 Se (3 at 3.37 and 3 at 3.39 Å) [KSe₆ octahedron, angles 82 to 98°]", "H": "1 Se at 1.47 Å, facing 3 Se at 3.47 Å (Se–H···Se 122°, beyond van der Waals contact)", "Se": "1 H at 1.47 Å and 6 K (3 at 3.37 and 3 at 3.39 Å)"}, "lowest_mixture_of_other_formulas": [{"formula": "K4(Se2)(SeH)2", "space_group": "C2/m", "share_of_atoms": 0.833, "formation_energy_eV_per_atom": -0.903, "structure_is_from": "Alexandria"}, {"formula": "H2", "space_group": "I4/mmm", "share_of_atoms": 0.167, "formation_energy_eV_per_atom": -0.004, "structure_is_from": "the Materials Project"}], "energy_above_that_mixture_meV_per_atom": -71}, "measured": ["Measured on KHSe (R-3m): formation enthalpy -35.9 kcal/mol (298 K)."], "notes_on_the_results": {"notes": ["Another structure of this formula, one built by analogy with a form of KHS, in space group P2_1/m, is level with the crystal, and its volume is about 2% larger.", "No moments survive from a start with parallel spins.", "The band gap is direct, at Γ."], "on_the_method": {"known_error": "On compounds with a large volume per atom in our tests, it missed measured formation enthalpies by 0.06 eV per atom and volumes by 1.7% on average. Its competing phases and elements may have used any of our builds. Put on one zero, their energies agreed within 0.13 meV per atom in nine of ten, but about one magnetic run in fifty ended in another state."}}, "run_times": {"relaxation_and_ground_state": ["r²SCAN+rVV10 single point, 2 runs (3 atoms): 4 s (5×5×5 k-mesh, spin-polarised) and 4 s (676 k-points) on 4 vCPUs.", "r²SCAN+rVV10 relaxation (3 atoms, 5×5×5 k-mesh, 5 steps): 5 s on 4 vCPUs (AMD EPYC 9R45).", "r²SCAN+rVV10 single point with band energies, 2 runs (3 atoms, 5×5×5 k-mesh): 3 s (bands at 80 k-points) and 4 s (bands at 3 k-points) on 4 vCPUs.", "Together these used 80 vCPU-seconds."]}}